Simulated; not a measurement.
{"formula": "RbSn2MoF8", "space_group": "P-1", "property": "electric field gradients and quadrupole couplings", "method": {"name": "r²SCAN+U (U = 2.7 eV on Mo)", "program": "dft", "known_error": "In our tests on 74 crystals, none a known magnet or with a U, 83 quadrupole couplings lay typically 10% from the measured ones, but small ones can be far off, and in four salts with nearly degenerate d orbitals Fe's Mössbauer splittings were mostly 1.6 to 3 times too large."}, "notes": ["The gradients are for atoms at rest. Vzz is the tensor's principal value of largest size. A coupling is the size of eQVzz/h, for the isotope's tabulated quadrupole moment Q (Stone, IAEA, INDC(NDS)-0833, 2021). A site's number counts its element's sites in the structure's order.", "Spin–orbit coupling is left out, which can move the gradients at and beside Sn. In our tests it moved some heavy elements' by next to nothing, and Bi's in Bi₂Se₃ by over half.", "The gradients are those of the magnetic state, whose order, uneven filling of the orbitals or slight distortion can give a site a gradient or an asymmetry that the structure's symmetry forbids. Where it makes a site's atoms differ, the largest is given. An NQR line leaves out the hyperfine field of that order, which would split it.", "The remaining notes are on the crystal's structure and ground state.", "The gap in r²SCAN+U may be too narrow, but a U on Mo or W can also open a gap in a crystal that is really a metal.", "r²SCAN+U can choose the wrong magnetic order, or give one to a crystal that really has none."], "caution": "Some of these results are doubtful; see the notes after them.", "structure": {"cell": {"a": 5.045, "b": 5.921, "c": 7.916, "alpha": 97.29, "beta": 115.48, "gamma": 90.48}, "sites": [["Rb", "1a", 0, 0, 0], ["Sn", "2i", 0.4065, 0.4766, 0.7469], ["Mo", "1b", 0, 0, 0.5], ["F", "2i", 0.0309, 0.2676, 0.7139], ["F", "2i", -0.0065, 0.7276, 0.6359], ["F", "2i", 0.4435, 0.0763, 0.661], ["F", "2i", 0.368, 0.673, -0.0089]], "relaxed_in": "r²SCAN+U (U = 2.7 eV on Mo)", "starting_structure": "a calculated one from the Alexandria database"}, "values": {"sites": {"Rb": {"Vzz_1e21_V_per_m2": -7.44, "asymmetry": 0.97, "Vzz_axis": "towards a neighbouring F", "isotope": "87Rb", "quadrupole_coupling_size_MHz": 24.0, "highest_NQR_line_MHz": 13.8}, "Sn": {"Vzz_1e21_V_per_m2": -17.9, "asymmetry": 0.14}, "Mo": {"Vzz_1e21_V_per_m2": 9.73, "asymmetry": 0.18, "isotope": "95Mo", "quadrupole_coupling_size_MHz": 5.18, "highest_NQR_line_MHz": 1.54}, "F1": {"Vzz_1e21_V_per_m2": -7.62, "asymmetry": 0.79}, "F2": {"Vzz_1e21_V_per_m2": 7.03, "asymmetry": 0.15}, "F3": {"Vzz_1e21_V_per_m2": -6.66, "asymmetry": 0.95}, "F4": {"Vzz_1e21_V_per_m2": 6.16, "asymmetry": 0.22}}}, "ground_state": {"method": "r²SCAN+U", "program": "dft", "energy_above_hull_meV_per_atom": 42, "magnetic_order": "antiferromagnetic", "kind_of_order_is_decided_in_this_method": false}, "notes_on_the_results": {"notes": ["Where the asymmetry is near 1, Vzz's sign and axis say little.", "The remaining notes are on the crystal's structure and ground state.", "The crystal's relaxation moved far from the starting structure.", "Started from a learned potential's guess instead, DFT relaxes the crystal into another form, with space group P-1 and 17.45 Å³ per atom, which is 4 meV per atom lower."]}, "run_times": {"this_property": ["r²SCAN+U single point with electric field gradients (24 atoms, 96 k-points, spin-polarised): 57 s on 16 vCPUs (Intel Xeon)."]}}